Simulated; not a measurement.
{"formula": "C36H30As2N2O4Pd", "space_group": "P-1", "property": "relaxed structure and formation energy", "method": {"name": "r²SCAN+rVV10", "program": "dft", "known_error": "On molecular and organic crystals with hydrogen in our tests, none with a Hubbard U, it put 14 formation energies 0.1 eV per atom below their measured enthalpies, and made volumes 5% too small, on average. Its competing phases and elements may have used any of our builds. Put on one zero, their energies agreed within 0.13 meV per atom in nine of ten, but about one magnetic run in fifty ended in another state."}, "notes": ["The hull is built from a list of measured and predicted phases of these elements, in the same method. Most of those were relaxed by a learned potential and then loosely by DFT, which in a few left the potential's cell as it was.", "In our tests the cohesive energies of 22 transition metals missed by 0.4 eV per atom on average, and a compound carries its elements' errors in proportion.", "The formation energy leaves out zero-point energy, which matters with so much hydrogen.", "The cohesive energy is relative to free atoms, and not to free molecules.", "An organic compound can lie far above the hull and still keep, since its bonds change only over high barriers.", "The groups are judged by their atoms' distances, and leave out bonds to metals.", "A label such as H1 counts that element's sites, in the structure's order.", "Our list of phases has no other structure of this formula, so none was compared.", "In a crystal of molecules, the gap in r²SCAN+rVV10 was typically 35 to 45% narrower than by G₀W₀ in our tests."], "structure": {"cell": {"a": 9.475, "b": 9.909, "c": 10.051, "alpha": 112.36, "beta": 90.4, "gamma": 115.2}, "sites": [["N", "2i", 0.2083, 0.145, 0.9639], ["H", "2i", 0.0404, 0.2848, 0.7928], ["H", "2i", 0.0514, 0.0234, 0.3361], ["H", "2i", 0.1192, 0.5341, 0.752], ["H", "2i", 0.0903, 0.767, 0.5056], ["H", "2i", 0.2016, 0.0692, 0.5659], ["H", "2i", 0.2191, 0.8415, 0.1403], ["H", "2i", 0.2936, 0.5447, 0.4579], ["H", "2i", 0.295, 0.8468, 0.9285], ["H", "2i", 0.3179, 0.458, 0.1422], ["H", "2i", 0.3536, 0.8428, 0.4383], ["H", "2i", 0.396, 0.3492, 0.739], ["H", "2i", 0.3993, 0.7123, 0.1077], ["H", "2i", 0.4478, 0.5872, 0.6822], ["H", "2i", 0.4121, 0.0806, 0.3852], ["H", "2i", 0.4437, 0.0843, 0.1418], ["Pd", "1a", 0, 0, 0], ["C", "2i", 0.006, 0.4816, 0.7833], ["C", "2i", 0.0392, 0.6605, 0.195], ["C", "2i", 0.0942, 0.4455, 0.1981], ["C", "2i", 0.1382, 0.1468, 0.4123], ["C", "2i", 0.1628, 0.2818, 0.3839], ["C", "2i", 0.1756, 0.8031, 0.7218], ["C", "2i", 0.1847, 0.7301, 0.1562], ["C", "2i", 0.1923, 0.8017, 0.5839], ["C", "2i", 0.222, 0.1724, 0.5409], ["C", "2i", 0.2399, 0.5149, 0.158], ["C", "2i", 0.2738, 0.4402, 0.4804], ["C", "2i", 0.2855, 0.658, 0.138], ["C", "2i", 0.3075, 0.8465, 0.8213], ["C", "2i", 0.3328, 0.331, 0.6384], ["C", "2i", 0.3413, 0.8453, 0.5462], ["C", "2i", 0.36, 0.4641, 0.6074], ["C", "2i", 0.4555, 0.8879, 0.7825], ["C", "2i", 0.4725, 0.8883, 0.6453], ["As", "2i", 0.0249, 0.2392, 0.2149], ["O", "2i", 0.2074, 0.1765, 0.8569], ["O", "2i", 0.3332, 0.2026, 0.0511]], "relaxed_in": "r²SCAN+rVV10", "before_relaxation": {"source": "a measured one from the Crystallography Open Database", "space_group": "P-1", "cell": {"a": 9.594, "b": 9.999, "c": 10.127, "alpha": 111.49, "beta": 90.47, "gamma": 115.21}, "sites": [["N", "2i", 0.2057, 0.1435, 0.9613], ["H", "2i", 0.0207, 0.2918, 0.7905], ["H", "2i", 0.0671, 0.0351, 0.3412], ["H", "2i", 0.102, 0.5344, 0.7595], ["H", "2i", 0.102, 0.7698, 0.52], ["H", "2i", 0.2054, 0.0776, 0.5563], ["H", "2i", 0.221, 0.8238, 0.146], ["H", "2i", 0.2797, 0.5201, 0.4519], ["H", "2i", 0.2942, 0.8536, 0.9191], ["H", "2i", 0.306, 0.4578, 0.1417], ["H", "2i", 0.3491, 0.8336, 0.4541], ["H", "2i", 0.3826, 0.3398, 0.7176], ["H", "2i", 0.3863, 0.7007, 0.1142], ["H", "2i", 0.424, 0.5614, 0.6641], ["H", "2i", 0.4333, 0.0914, 0.3789], ["H", "2i", 0.4625, 0.0902, 0.1495], ["Pd", "1a", 0, 0, 0], ["C", "2i", 0.0034, 0.4871, 0.7854], ["C", "2i", 0.0452, 0.6574, 0.1961], ["C", "2i", 0.0945, 0.4388, 0.1944], ["C", "2i", 0.1377, 0.142, 0.4076], ["C", "2i", 0.1582, 0.274, 0.3777], ["C", "2i", 0.1745, 0.8063, 0.7261], ["C", "2i", 0.1888, 0.726, 0.1586], ["C", "2i", 0.1905, 0.7998, 0.5875], ["C", "2i", 0.2208, 0.1673, 0.5348], ["C", "2i", 0.24, 0.5086, 0.1561], ["C", "2i", 0.2649, 0.4304, 0.4729], ["C", "2i", 0.2872, 0.6523, 0.1391], ["C", "2i", 0.305, 0.8488, 0.8245], ["C", "2i", 0.3263, 0.3231, 0.6306], ["C", "2i", 0.3375, 0.8375, 0.5483], ["C", "2i", 0.3501, 0.455, 0.5995], ["C", "2i", 0.4496, 0.8838, 0.7843], ["C", "2i", 0.4664, 0.8808, 0.6473], ["As", "2i", 0.0235, 0.2333, 0.2104], ["O", "2i", 0.2017, 0.1771, 0.8572], ["O", "2i", 0.3279, 0.1968, 0.0463]]}}, "values": {"formation_energy_eV_per_atom": 0.0, "energy_above_hull_meV_per_atom": 294, "cohesive_energy_eV_per_atom": 5.06, "band_gap_eV": 2.99, "gap_is_direct": false, "least_direct_gap_eV": 3.04, "density_g_per_cm3": 1.74, "volume_Å3_per_atom": 10.31, "magnetic_order": "none", "covalent_groups_of_non_metals_per_formula_unit": {"NO2": 2, "C18H15As": 2}, "dimensions_of_bonding": 0, "is_polar": false, "nearest_neighbours_Å": {"H–C": 1.08, "N–O": 1.23, "C–C": 1.39, "C–As": 1.93, "N–Pd": 2.02}, "neighbours": {"N": "2 O at 1.23 Å (121° apart) and 1 Pd at 2.02 Å", "H1, H2, H3, H4, H5, H6, H7, H8, H9, H10, H11, H12, H13, H14 and H15": "1 C at 1.08 to 1.09 Å", "Pd": "2 N at 2.02 Å (180° apart) and 2 As at 2.44 Å [PdN₂As₂ square]", "C1, C2, C4, C7, C8, C9, C10, C11, C12, C13, C14, C15, C16, C17 and C18": "1 H at 1.08 to 1.09 Å and 2 C at 1.39 to 1.40 Å (C–C–C 119 to 120°)", "C3, C5 and C6": "2 C at 1.39 to 1.40 Å (120 to 121° apart) and 1 As at 1.93 to 1.94 Å", "As": "3 C (2 at 1.93 and 1 at 1.94 Å) and 1 Pd at 2.44 Å", "O1 and O2": "1 N at 1.23 Å"}, "lowest_mixture_of_other_formulas": [{"formula": "C", "share_of_atoms": 0.427}, {"formula": "CH4", "space_group": "I-43m", "share_of_atoms": 0.267, "formation_energy_eV_per_atom": -0.258, "structure_is_from": "the Materials Project"}, {"formula": "NH3·H2O", "space_group": "Pbca", "share_of_atoms": 0.187, "formation_energy_eV_per_atom": -0.675}, {"formula": "H2O", "space_group": "R-3", "share_of_atoms": 0.08, "formation_energy_eV_per_atom": -1.067, "structure_is_from": "the Materials Project"}, {"formula": "PdAs2", "space_group": "Pa-3", "share_of_atoms": 0.04, "formation_energy_eV_per_atom": -0.36, "structure_is_from": "the Materials Project"}], "energy_above_that_mixture_meV_per_atom": 294}, "measured": ["Measured at 100 K: a = 9.594 Å, b = 9.999 Å, c = 10.127 Å, α = 111.49°, β = 90.47° and γ = 115.21° (Warren et al., Dalton transactions, 2012; COD 7020111). The relaxed volume is 3.6% smaller. In the measured cell, the relaxed fractional coordinates put every atom but H within 0.11 Å of its measured place, and every H within 0.26 Å. A measured place of H is often rough, above all where it was found with X-rays, which hardly see H and put it too near the atom that it is bonded to."], "notes_on_the_results": {"notes": ["DFT reaches this structure both by itself and after a learned potential has taken the relaxation's first steps. No distortion of lower symmetry was looked for, except any that an order of spins or orbitals brings, so the crystal may be unstable against one.", "The strongest bonds, judged by their lengths, form separate PdC₃₆As₂O₄N₂H₃₀ groups, and the shortest contact between those is H–H at 2.26 Å. Between atoms other than H it is C–O at 3.10 Å.", "The formation energy is relative to N₂ molecules, H₂ molecules, fcc Pd (ferromagnetic in r²SCAN+rVV10, unlike the real metal; the moments lower that metal by about 10 meV per Pd atom), graphite, grey As and O₂ molecules.", "No moments survive from a start with parallel spins.", "The band gap is indirect, from the zone-boundary point k = (0, 0, 0.5) to the zone-boundary point k = (0.5, 0, 0). The least direct gap lies at Γ. Here k is in the reciprocal axes of the conventional cell."]}, "run_times": {"relaxation_and_ground_state": ["The learned potential PET-MAD, first guess at the structure, which DFT may not use (75 atoms): 61 s on 4 vCPUs (AMD EPYC).", "r²SCAN+rVV10 single point, 2 runs (75 atoms, 12 k-points, spin-polarised): 31 to 35 s each on 16 vCPUs (Intel Xeon).", "r²SCAN+rVV10 relaxation, 3 runs (75 atoms): from 27 s (8 k-points, 8 steps) to 77 s (60 k-points, 2 steps) on 16 vCPUs, summing to 2.3 min.", "r²SCAN+rVV10 single point with band energies, 3 runs (75 atoms, 18 k-points): from 28 s (bands at 15 k-points) to 55 s (bands at 70 k-points) on 16 vCPUs (Intel Xeon), summing to 2.2 min.", "Together these used 94 vCPU-minutes."]}}